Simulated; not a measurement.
{"formula": "Nd2Pd3Ge5", "space_group": "Ibam", "property": "plasma frequency and Fermi velocity", "method": {"name": "r²SCAN", "program": "Our DFT code and BoltzTraP2 26.3.1", "known_error": "In our tests on 28 metals, its plasma frequencies missed the measured ones by 13% in the median and were mostly too high, most of all in the magnets Fe and FeSn, at 1.7 and 2.6 times the measured."}, "notes": ["The sums over the Fermi surface are at 300 K, without spin–orbit coupling. The plasma frequency is Drude's, unscreened. All electrons are taken to have one mean free path λ, which isn't calculated. Correlations that make electrons heavier are left out.", "The remaining notes are on the crystal's structure and ground state.", "Nd is calculated as trivalent, with its 4f electrons held in the core, so their moment and levels are left out. Its PAW file is pslibrary's, regenerated with an added f projector that was set by agreement with VASP."], "caution": "Some of these results are doubtful; see the notes after them.", "values": {"plasma_frequency_eV": 3.18, "rms_fermi_velocity_1e5_m_per_s": 4.81, "resistivity_times_mean_free_path_1e-16_ohm_m2": 26.3, "lowest_plasma_frequency_eV": 2.46, "highest_plasma_frequency_eV": 3.59, "resistivity_times_mean_free_path_along_best_axis_1e-16_ohm_m2": 21.6, "resistivity_times_mean_free_path_along_worst_axis_1e-16_ohm_m2": 42.5}, "structure": {"cell": {"a": 10.181, "b": 12.064, "c": 6.205}, "sites": [["Nd", "8j", 0.2324, 0.3704, 0], ["Pd", "4a", 0, 0, 0.25], ["Pd", "8j", 0.1084, 0.6399, 0], ["Ge", "4b", 0.5, 0, 0.25], ["Ge", "8g", 0, 0.2251, 0.25], ["Ge", "8j", 0.155, 0.1068, 0]], "relaxed_in": "r²SCAN", "starting_structure": "a calculated one from the Open Quantum Materials Database"}, "ground_state": {"method": "r²SCAN", "program": "our DFT code", "energy_above_hull_meV_per_atom": 0, "magnetic_order_without_4f_moments": "none"}, "notes_on_the_results": {"notes": ["The plasma frequency is 3.59 eV along c, 3.37 along b and 2.46 along a, with a root mean square of 3.18. On their own k-mesh, these sums have 0.32 states per eV and atom at the Fermi level.", "The resistivity times λ is 21.6 × 10⁻¹⁶ Ω m² along c, 22.5 along b and 42.5 along a, with a harmonic mean of 26.3.", "A check of the slopes at some points suggests that the interpolation makes the plasma frequency about 3% too low."]}, "run_times": {"this_property": ["Our DFT code, r²SCAN single point with band energies, 33 runs (20 atoms, 144 k-points): from 22 s (bands at 51 k-points) to 3.0 min (bands at 880 k-points) on 16 vCPUs, summing to 72 min.", "BoltzTraP2, band interpolation and Boltzmann transport, 5 runs (20 atoms, 6 bands): from 4 s (51 irreducible k-points) to 23 s (1,718 irreducible k-points) on 4 vCPUs (AMD EPYC), summing to 44 s.", "BoltzTraP2, band interpolation and Boltzmann transport, 2 runs (20 atoms, 6 bands): 83 s (4,858 irreducible k-points) and 14 min (13,200 irreducible k-points) on 32 vCPUs (AMD EPYC).", "Together these used 27 vCPU-hours."]}}